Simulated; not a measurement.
{"formula": "Ba5In2Sn5", "space_group": "C2/m", "property": "Bader charges", "method": {"name": "r²SCAN, with Bader's analysis of the density", "program": "our DFT code", "known_error": "In our tests on over 100 crystals, our DFT code's and VASP's mean charges of an element differed by 0.01 e in the median, and by about 0.3 e at most, in perchlorates, where our DFT code's match a calculation with all the electrons."}, "notes": ["Sites are numbered by element in the order of the structure's list, and are given only where an element's atoms differ by 0.05 e or more.", "A Bader charge is not an oxidation state: in a salt it's usually smaller, and in an alloy it also counts how the atoms share the space.", "Our own script averages the atoms' charges, and gives any maximum of the density on a bond between two like atoms of a non-metal or metalloid to those atoms.", "Electrons between the atoms, as in an electride, count as an atom's unless the density has a maximum there.", "The values leave out spin–orbit coupling."], "structure": {"cell": {"a": 17.692, "b": 5.287, "c": 12.392, "beta": 130.73}, "sites": [["Ba", "2a", 0, 0, 0], ["Ba", "4i", 0.0832, 0, 0.4094], ["Ba", "4i", 0.1987, 0, 0.8178], ["In", "4i", 0.3454, 0, 0.6823], ["Sn", "2d", 0, 0.5, 0.5], ["Sn", "4i", 0.261, 0, 0.3546], ["Sn", "4i", 0.4383, 0, 0.1571]], "relaxed_in": "r²SCAN", "starting_structure": "a calculated one from the Alexandria database"}, "values": {"mean_charges_e": {"Ba": 1.18, "In": -0.24, "Sn": -1.09}, "charges_of_unlike_sites_e": {"Ba1": 1.28, "Ba2": 1.1, "Ba3": 1.22, "Sn1": -0.78, "Sn2": -0.92, "Sn3": -1.4}, "mean_basin_volumes_Å3": {"Ba": 30.7, "In": 30.7, "Sn": 44.8}}, "ground_state": {"method": "r²SCAN", "program": "our DFT code", "energy_above_hull_meV_per_atom": 114, "magnetic_order": "none"}, "run_times": {"this_property": ["Our DFT code, r²SCAN single point with Bader charges (12 atoms, 225 k-points): 22 s on 16 vCPUs (Intel Xeon)."]}}